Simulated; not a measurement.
{"conductor": "NiAl (CsCl type)", "boundary": "Σ5 (310)[001] symmetric tilt boundary", "disorientation_deg": 36.9, "guest": "Ti in place of Al", "series": ["The resistance that guests add to the Σ5 (310)[001] symmetric tilt boundary of NiAl (CsCl type)", "The resistance that Ti adds to conductors' grain boundaries"], "method": "Landauer transmission at zero bias between two semi-infinite perfect crystals, from plane-wave PAW DFT in our DFT code, in r²SCAN, PBEsol and LAK (the meta-GGA of Lebeda, Aschebrock and Kümmel), all on one structure. The junction's potential comes from a slab of 110 atoms, with about 15 Å or more of each crystal, k-points that span 38 Å or more, a Gaussian smearing of 0.1 eV and no search for lower electronic states. Each crystal's potential comes from a bulk run of its own. The plane waves fade out smoothly around 480 eV in r²SCAN, 360 eV in PBEsol and 570 eV in LAK. The conductance per area, G, is averaged over the electrons' energies at 300 K, with the atoms at rest, and is summed over 906 inequivalent k-points in r²SCAN, which the program refined. With G₁ and G₂ the perfect crystals' ballistic conductances, the specific resistance is 1/G − (1/G₁ + 1/G₂)/2, a formula that takes the arriving electrons' directions to be randomised. 1 fΩ m² is 10⁻¹⁵ Ω m². Those sizes and methods are of the cell with 3.86 guests per nm². The clean boundary has the same cutoffs, in its own repeat.", "structure_found_by": "The clean boundary is flat, ordered and at 0 K. 664 trials on interatomic potentials, ranked by the learned potential PET-MAD, proposed its forms, at the crystal's own composition. r²SCAN relaxed the best in a periodic bicrystal, whose boundaries are about 13 Å apart, and this is the lowest that ended soundly, or the simplest that ties with it. It was then set between two perfect crystals at r²SCAN's lattice, which were held at the offset of that bicrystal's grains, and r²SCAN relaxed the 19 Å between them again, in a slab with about 7 Å or more of each. At 1.29 guests per nm², a learned potential proposed the guest's sites, r²SCAN relaxed 4 of them, and the lowest sound one was taken. Each denser cell starts from that site in a smaller repeat, with no new search, so it needn't be the lowest form at its coverage, and whether it would form wasn't calculated. Every cell was relaxed as a bicrystal with guests at one of its two boundaries, whose grains could part and slide, and then between perfect crystals as the clean one was. The guests are an ordered array, and not a random one. The dilute guest had no moment over 0.1 μB, so no cell has spin.", "tests": "On 15 ordered grain boundaries in 11 conductors, 25 Å of each crystal in the slab changed the resistance by at most 0.5%. Relaxing a region about 10 Å thicker around each of those boundaries changed its resistance by at most 2%. As a second code, SIESTA with TBtrans repeated 200 of our smaller ordered boundaries in PBEsol, on the same structures and by the same formula. Of those, 95 had a guest, and 183 were drawn at random. It gave no result on 2 more. Our DFT code's whole resistance differed from SIESTA's by a median 1.3%, and by at most 20%. In seven null tests, in which the guest was the host's own atom in a shaken supercell, the resistance came within 1.5% of the clean boundary's, and our margin for a real change is twice that. Without the refined run, what the guests add in the main method moved by a median 0.2% of the clean boundary's resistance, and by at most 3%, in 51 cells of 19 cases. A null test at copper's coherent twin was then 3.6% off, so without that run the margin is 7% at a boundary that reflects under a tenth.", "lab_check": "We found no usable measurement of what a known amount of an impurity adds to a boundary's resistance. On elemental metals' clean boundaries this method missed its lab check, as in earlier studies, since real polycrystals resisted up to several times as much.", "the_dilute_site": {"about": "In r²SCAN, PBEsol and RPBE, on r²SCAN's structures, scaled to each method's lattice, at a fixed length and at 0 K. A negative energy favours the boundary over the guest's lowest such site in the bulk. In 20 tests, twice the area moved such an energy by about 0.04 eV on average (3 to 6% of the mean size), and by 0.2 eV at most. The lab check above isn't of these energies.", "sort": "in place of Al", "distance_from_the_boundary's_plane_A": 1.76, "segregation_energy_eV": {"r²SCAN": -0.29, "PBEsol": -0.25, "RPBE": -0.23}}, "by_coverage": [{"guests_per_nm2": 1.29, "guests'_spacing_along_their_rows_and_between_those_A": [8.6, 9.0], "doubts": ["Some of these results are doubtful; see the notes after them."], "results": {"r²SCAN": {"specific_resistance_fOhm_m2": 0.74, "conductance_per_fOhm_m2": 0.5751, "perfect_crystal's_ballistic_conductance_per_fOhm_m2": 1.0, "percent_of_channels_reflected": 42.6, "program's_estimate_of_the_k_sum's_error_in_the_conductance_percent": 0.9}, "PBEsol": {"specific_resistance_fOhm_m2": 0.723, "conductance_per_fOhm_m2": 0.5826, "perfect_crystal's_ballistic_conductance_per_fOhm_m2": 1.01, "percent_of_channels_reflected": 42.1, "program's_estimate_of_the_k_sum's_error_in_the_conductance_percent": 0.8}, "LAK": {"specific_resistance_fOhm_m2": 0.758, "conductance_per_fOhm_m2": 0.5681, "perfect_crystal's_ballistic_conductance_per_fOhm_m2": 0.998, "percent_of_channels_reflected": 43.1, "program's_estimate_of_the_k_sum's_error_in_the_conductance_percent": 0.8}}, "clean_boundary's_specific_resistance_fOhm_m2": {"r²SCAN": 0.575, "PBEsol": 0.556, "LAK": 0.595}, "added_resistance_fOhm_m2": {"r²SCAN": 0.165, "PBEsol": 0.167, "LAK": 0.163}, "added_as_percent_of_the_clean": {"r²SCAN": 29, "PBEsol": 30, "LAK": 27}, "agreement": "All 3 methods with a value have it raise the resistance, by 27% to 30%.", "in_r²SCAN": {"guest's_neighbours_within_1.25_times_its_shortest_bonds_A": {"Ni": [2.43, 2.43, 2.57, 2.57, 2.57, 2.57, 2.59, 2.59], "Al": [2.84, 2.88, 2.88, 2.93]}, "widening_over_the_clean_boundary_A": 0.01, "grains'_slide_from_the_start_A": 0.09, "largest_change_in_a_distance_under_3.5_A_from_the_start_A": 0.06, "guest's_Bader_charge_e": "left out, as the program doubted its basins"}, "notes_on_the_results": {"doubts": ["In r²SCAN and PBEsol and LAK this cell or the clean one lacks the second, refined self-consistent run, so their difference is less sure."]}}, {"guests_per_nm2": 3.86, "guests'_spacing_along_their_rows_and_between_those_A": [2.9, 9.0], "doubts": ["Some of these results are doubtful; see the notes after them."], "results": {"r²SCAN": {"specific_resistance_fOhm_m2": 0.898, "conductance_per_fOhm_m2": 0.5273, "perfect_crystal's_ballistic_conductance_per_fOhm_m2": 1.0, "percent_of_channels_reflected": 47.4, "program's_estimate_of_the_k_sum's_error_in_the_conductance_percent": 0.6}, "PBEsol": {"specific_resistance_fOhm_m2": 0.85, "conductance_per_fOhm_m2": 0.5425, "perfect_crystal's_ballistic_conductance_per_fOhm_m2": 1.01, "percent_of_channels_reflected": 46.1, "program's_estimate_of_the_k_sum's_error_in_the_conductance_percent": 0.6}, "LAK": {"specific_resistance_fOhm_m2": 0.931, "conductance_per_fOhm_m2": 0.5174, "perfect_crystal's_ballistic_conductance_per_fOhm_m2": 0.998, "percent_of_channels_reflected": 48.2, "program's_estimate_of_the_k_sum's_error_in_the_conductance_percent": 0.6}}, "clean_boundary's_specific_resistance_fOhm_m2": {"r²SCAN": 0.575, "PBEsol": 0.556, "LAK": 0.595}, "added_resistance_fOhm_m2": {"r²SCAN": 0.324, "PBEsol": 0.294, "LAK": 0.336}, "added_as_percent_of_the_clean": {"r²SCAN": 56, "PBEsol": 53, "LAK": 57}, "agreement": "All 3 methods with a value have it raise the resistance, by 53% to 57%.", "in_r²SCAN": {"guest's_neighbours_within_1.25_times_its_shortest_bonds_A": {"Ni": [2.43, 2.43, 2.61, 2.61, 2.67, 2.67, 2.68, 2.68], "Ti": [2.86, 2.86], "Al": [2.87]}, "widening_over_the_clean_boundary_A": 0.0, "grains'_slide_from_the_start_A": 0.41, "largest_change_in_a_distance_under_3.5_A_from_the_start_A": 0.59, "guest's_Bader_charge_e": "left out, as the program doubted its basins"}, "notes_on_the_results": {"doubts": ["From its start at the searched site the grains slid by 0.4 Å, and neighbours' distances changed by up to 0.6 Å. So the boundary has changed its form, and the added resistance includes that.", "In r²SCAN and PBEsol and LAK this cell or the clean one lacks the second, refined self-consistent run, so their difference is less sure."]}}], "the_boundary": {"about": "In r²SCAN, for the clean boundary in the periodic bicrystal. A bond joins unlike atoms within 3.1 Å. An atom is disturbed if its neighbours lie, as a root mean square, over a tenth of the shortest bond from their places in either grain.", "lattice_constants_A": [2.864, 2.864, 2.864], "energy_J_m2": 1.22, "excess_volume_A3_per_A2": 0.39, "repeat's_area_A2": 25.9, "the_boundary's_plane_is": "a mirror", "disturbed_atoms_per_nm2": 38.6, "net_bonds_missing_per_nm2": 15.4, "shortest_distances_A": {"bicrystal": {"Al–Al": 2.55, "Al–Ni": 2.41, "Ni–Ni": 2.36}, "bulk": {"Al–Al": 2.86, "Al–Ni": 2.48, "Ni–Ni": 2.86}}}, "structure_at_3.86_guests_per_nm2": {"guest's_place_among_the_atoms_between_counted_from_0": 17, "repeat_in_the_plane_A": [[2.8638, 0.0, 0.0], [0.0, 9.056, 0.0]], "lower_crystal": {"fills_the_heights_below_A": 3.364, "vectors_A": [[2.8638, 0.0, 0.0], [0.0, 9.056, 0.0], [0.0, -2.7168, 0.9056]], "atoms_A": [["Ni", 0.001, 5.466, 4.722], ["Al", 1.433, 4.56, 6.533]]}, "atoms_between_A": [["Al", 1.433, 3.644, 3.826], ["Ni", 0.001, 8.186, 3.799], ["Al", 1.433, 0.934, 4.739], ["Ni", 0.001, 5.479, 4.701], ["Al", 1.433, 7.294, 5.616], ["Ni", 0.001, 2.731, 5.663], ["Al", 1.433, 4.58, 6.492], ["Ni", 0.001, 0.017, 6.566], ["Ni", 0.001, 6.4, 7.409], ["Al", 1.433, 1.804, 7.486], ["Ni", 0.001, 3.703, 8.265], ["Al", 1.433, 8.19, 8.403], ["Al", 1.433, 5.489, 9.214], ["Ni", 0.001, 0.833, 9.446], ["Al", 1.433, 2.761, 10.02], ["Ni", 0.001, 7.327, 10.213], ["Ni", 0.001, 4.514, 11.007], ["Ti", 1.433, 0.087, 11.575], ["Ni", 0.001, 2.036, 11.76], ["Al", 1.433, 6.289, 11.834], ["Al", 1.433, 3.509, 13.091], ["Ni", 0.001, 7.742, 13.255], ["Ni", 0.001, 1.4, 14.057], ["Al", 1.433, 5.983, 14.392], ["Al", 1.433, 8.704, 15.013], ["Ni", 0.001, 4.105, 15.089], ["Al", 1.433, 2.309, 15.895], ["Ni", 0.001, 6.926, 16.085], ["Ni", 0.001, 0.543, 16.837], ["Al", 1.433, 5.05, 16.93], ["Ni", 0.001, 3.214, 17.743], ["Al", 1.433, 7.813, 17.837], ["Al", 1.433, 1.433, 18.681], ["Ni", 0.001, 5.985, 18.726], ["Al", 1.433, 4.144, 19.591], ["Ni", 0.001, 8.698, 19.639], ["Al", 1.433, 6.875, 20.533], ["Ni", 0.001, 2.336, 20.496], ["Al", 1.433, 0.538, 21.43], ["Ni", 0.001, 5.052, 21.414], ["Al", 1.433, 3.244, 22.318], ["Ni", 0.001, 7.776, 22.347]], "upper_crystal": {"fills_the_heights_above_A": 22.781, "vectors_A": [[-2.8638, 0.0, 0.0], [0.0, -9.056, 0.0], [0.0, 2.7168, 0.9056]], "atoms_A": [["Ni", 2.865, 3.246, 17.8], ["Al", 1.433, 4.152, 19.612]]}}, "run_times": ["r²SCAN relaxation between two leads, in our DFT code (74 atoms): 13 s on one H200.", "r²SCAN relaxation of a bicrystal and its third vector, in our DFT code (168 atoms): 331 s on 32 vCPUs (Intel Xeon).", "r²SCAN relaxation of a bicrystal and its third vector, in our DFT code (168 atoms): 9 s on one H200.", "r²SCAN relaxation between two leads, in our DFT code, 2 runs (74 to 222 atoms): 11 to 33 s each on one H100.", "r²SCAN transmission in our DFT code (330 atoms): 399 s on one H100.", "PBEsol transmission in our DFT code (330 atoms): 355 s on one H100.", "LAK transmission in our DFT code (330 atoms): 451 s on one H100.", "r²SCAN transmission in our DFT code, 2 runs (110 atoms): 701 to 1,151 s each on 32 vCPUs (AMD EPYC, Intel Xeon).", "PBEsol transmission in our DFT code, 2 runs (110 atoms): 634 to 1,176 s each on 32 vCPUs (Intel Xeon).", "LAK transmission in our DFT code, 2 runs (110 atoms): 536 to 2,827 s each on 32 vCPUs (AMD EPYC).", "r²SCAN relaxation of a bicrystal and its third vector, in our DFT code, 2 runs (56 atoms): 21 to 191 s each on 16 vCPUs (AMD EPYC, Intel Xeon 6975P-C)."]}